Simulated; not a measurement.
{"formula": "Ti3Mn3SiAs2", "space_group": "P-62m", "property": "surface energy and work function", "of": {"face": "(0 0 0 1)", "terminations": ["Ti3Si, with Mn3As2 at 1.82 Å beneath it as cut", "Mn3As2, with Ti3Si at 1.82 Å beneath it as cut"]}, "method": {"name": "r²SCAN on a slab", "program": "dft", "known_error": "In our r²SCAN tests on four faces of Fe and Ni, work functions were 0.25 to 1.0 eV too low, and Fe's mean surface energy matched measurement; other magnets' are untested."}, "notes": ["The slab was started in the crystal's magnetic order, and no other was tried at the face.", "The surface stress is rough: in our test on one face of a metal, it went from 0.8 to 1.9 N/m with the mesh and the thickness.", "The moments are sizes, for each element's outermost atoms, however deep those lie. Each is within a sphere whose radius is about 0.4 of its atom's shortest bond, so a change in that bond at the face changes the value by that alone.", "The cut breaks 24.7 Ti–Mn (2.87 to 2.95 Å), 16.5 Ti–As (2.67 Å) and 8.2 Mn–Si (2.41 Å) bonds per nm², for the two new faces together.", "The slab's two sides differ, so its energy and stress are their means, and any pair of numbers is in the order of the terminations.", "The slab is bare and stoichiometric. A learned potential (PET-OMat) chose its cut and starting positions, from which r²SCAN relaxed it, with its middle held. A reconstruction may have been missed, and no other thickness was tried.", "The remaining notes are on the crystal's structure and ground state.", "r²SCAN can give a metal moments that are too large, or that the real one lacks, and can choose the wrong order.", "r²SCAN's large moments on Mn made several metals' volumes over 5% too large in our tests."], "values": {"mean_surface_energy_J_per_m2": 1.76, "work_function_eV": [3.76, 4.15], "mean_tensile_surface_stress_averaged_over_directions_N_per_m": 0.3, "outer_atoms_move_out_from_slab_middle_A": [{"Ti": -0.19, "Si": 0.19}, {"Mn": -0.02, "As": 0.01}], "moment_within_spheres_of_topmost_atoms_μB": [{"Ti": 1.16, "Mn": 3.14}, {"Ti": 0.52, "Mn": 3.71}], "their_moment_within_spheres_in_the_crystal_μB": [{"Ti": 0.55, "Mn": 3.17}, {"Ti": 0.55, "Mn": 3.17}]}, "structure": {"cell": {"a": 6.48, "c": 3.635}, "sites": [["Ti", "3f", 0.4128, 0, 0], ["Mn", "3g", 0.7556, 0, 0.5], ["Si", "1a", 0, 0, 0], ["As", "2d", "1/3", "2/3", 0.5]], "relaxed_in": "r²SCAN", "starting_structure": "a guess, made by putting other elements into another crystal's structure, and relaxing or resizing it with learned potentials", "slab": {"atoms": 27, "thickness_A": 10.9, "surface_cell": {"a": 6.48, "b": 6.48, "gamma": 120.0}}}, "ground_state": {"method": "r²SCAN", "program": "dft", "energy_above_hull_meV_per_atom": 0, "magnetic_order": "ferrimagnetic"}, "run_times": {"this_property": ["The learned potential PET-OMat, first guess at the structure, which DFT may not use (9 atoms): 8 s on 4 vCPUs (Intel Xeon).", "The learned potential PET-OMat, screening and relaxations of candidate slabs, 3 runs (at most 96 atoms): from 29 s (1 face) to 3.6 min (11 faces) on 16 vCPUs (AMD EPYC), summing to 4.9 min.", "r²SCAN relaxation in a fixed cell, 3 runs (spin-polarised, cell with vacuum, 5 steps): from 46 s (18 atoms, 60 k-points) to 2.6 min (45 atoms, 25 k-points) on 16 vCPUs, summing to 4.6 min.", "r²SCAN single point, 6 runs (spin-polarised): from 13 s (9 atoms, 1,458 k-points) to 3.0 min (45 atoms, 64 k-points, cell with vacuum) on 16 vCPUs, summing to 9.1 min.", "Together these used 5.0 vCPU-hours.", "These runs were for 3 cuts of its faces together."]}}